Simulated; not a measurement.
{"formula": "Fe2VGa", "space_group": "Fm-3m", "property": "magnetic moments under pressure", "method": {"name": "r²SCAN, from cells of slightly less and more volume with the shape and atoms relaxed, at 0 K", "program": "dft", "known_error": "In our tests of r²SCAN on three strongly magnetic metals, the net moment's fall with pressure was within 12% of the measured one in two of them, but three times too small in YFe₂, and in 29 crystals whose d ln m/d ln V was 1 or more, another meta-GGA found no magnetic order in half, and typically differed by a factor of two in the rest."}, "notes": ["The remaining notes are on the crystal's structure and ground state.", "r²SCAN puts the magnetic metals Cr, Fe and Co too low in energy beside many of their compounds, so one that has been made can seem unstable, most of all where that element is among its competing phases.", "r²SCAN can give a metal moments that are too large, or that the real one lacks, and can choose the wrong order."], "caution": "The crystal's structure or ground state is in some doubt; see the notes after the results.", "structure": {"cell": {"a": 5.794}, "sites": [["Fe", "8c", 0.25, 0.25, 0.25], ["V", "4a", 0, 0, 0], ["Ga", "4b", 0.5, 0.5, 0.5]], "relaxed_in": "r²SCAN", "starting_structure": "a calculated one from the Materials Project"}, "values": {"log_moment_slope_with_log_volume": 1.79, "hydrostatic_bulk_modulus_GPa": 159}, "ground_state": {"method": "r²SCAN", "program": "dft", "energy_above_hull_meV_per_atom": 18, "magnetic_order": "antiferromagnetic"}, "notes_on_the_results": {"notes": ["With 2% less and more volume (steps of 0.02 in ln V), and the shape and atoms relaxed, in the same magnetic order, the pressure changes by +3.29 and −3.05 GPa, which is a bulk modulus of 159 GPa.", "The integral of the spin density's size, which is 1.26 μB per atom, changes by −3.73% when squeezed and by +3.42% when stretched, so d ln m/d ln V is 1.79.", "The remaining notes are on the crystal's structure and ground state.", "In its magnetic order, a distortion strains the crystal by up to 0.8%, which is averaged out in the structure that is given."]}, "run_times": {"this_property": ["r²SCAN relaxation in a fixed cell, 5 runs (8 atoms, 864 k-points, spin-polarised, 1 step): 11 to 15 s each on 16 vCPUs (AMD EPYC), summing to 60 s."]}}